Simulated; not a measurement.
{"formula": "YbRu", "space_group": "Pm-3m", "property": "magnetic ground state among collinear orders", "method": {"name": "r²SCAN", "program": "dft", "known_error": "On compounds of Ce, Yb and the actinides in our tests, it told rightly whether a magnet has a net moment or is an antiferromagnet in 29 of 41, and gave moments to 30 of 43 that have no magnetic order."}, "notes": ["The moments are spins alone, and a site's is that within a sphere whose radius is about 0.4 of its atom's shortest bond.", "The values with spin–orbit coupling rest on a further run, with no atom moved and the spins started along c. All the others leave it out.", "r²SCAN binds trivalent Yb too weakly, by about 0.6 eV for each Yb atom beyond its usual error, and divalent YbCl₂ by 0.4, in our tests against measurement. It also puts Yb's filled 4f levels too high, which narrows the gap of a compound of divalent Yb or closes it.", "r²SCAN can give a metal moments that are too large, or that the real one lacks, and can choose the wrong order."], "caution": "Some of these results are doubtful; see the notes after them.", "values": {"magnetic_order": "antiferromagnetic", "kind_of_order_is_decided_in_this_method": true, "net_moment_μB_per_formula_unit": 0.0, "site_moments_μB": {"Yb": [0.64, -0.64]}, "with_spin_orbit": {"sizes_of_spin_moments_μB": {"Yb": 0.53}}, "without_it_on_the_same_k_points": {"sizes_of_spin_moments_μB": {"Yb": 0.63}}, "list_of_orders": [{"order": "the ground state's order (spins opposed in all of the Yb–Yb pairs at 3.33 Å)", "energy_meV_per_magnetic_atom": -11.4}, {"order": "spins opposed in 1/3 of the Yb–Yb pairs at 3.33 Å", "energy_meV_per_magnetic_atom": -2.3}, {"order": "spins opposed in 2/3 of the Yb–Yb pairs at 3.33 Å", "energy_meV_per_magnetic_atom": -2.0}, {"order": "parallel spins (0.3 μB on Ru)", "energy_meV_per_magnetic_atom": 0}]}, "structure": {"cell": {"a": 3.331}, "sites": [["Yb", "1a", 0, 0, 0], ["Ru", "1b", 0.5, 0.5, 0.5]], "relaxed_in": "r²SCAN", "starting_structure": "a calculated one from the Materials Project"}, "ground_state": {"method": "r²SCAN", "program": "dft", "energy_above_hull_meV_per_atom": 140}, "notes_on_the_results": {"notes": ["By their coarse meshes of k-points, the list's energies can be several meV off.", "Spins are opposed in all of the Yb–Yb pairs at 3.33 Å and in none at 4.71 Å. The spins form alternating (111) layers, 1.9 Å apart.", "This is the lowest state found from six collinear starts. The list's distances and energies, per Yb, are from rougher runs with fewer k-points, on the structure relaxed from parallel spins. With the two compared states relaxed and with the full k-points, this state lies 10.7 meV per Yb below parallel spins. The list leaves out the state without moments, which lies at +82."]}}